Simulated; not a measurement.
{"formula": "NaLiHSiB3O8", "space_group": "P2_1/c", "property": "electric field gradients and quadrupole couplings", "method": {"name": "r²SCAN", "program": "dft", "known_error": "In our tests on 74 crystals, 83 quadrupole couplings of various elements lay typically 10% from the measured ones, and within 25% four times in five, though small ones can be far off."}, "notes": ["The gradients are for atoms at rest. Vzz is the tensor's principal value of largest size. A coupling is the size of eQVzz/h, for the isotope's tabulated quadrupole moment Q (Stone, IAEA, INDC(NDS)-0833, 2021). A site's number counts its element's sites in the structure's order.", "Our tests had no ²H. Where water or a CH₃, NH₃ or NH₄ group turns, a measured coupling is an average, and can be far smaller.", "The remaining notes are on the crystal's structure and ground state.", "The gap in r²SCAN is typically 20 to 30% too narrow, by our tests."], "structure": {"cell": {"a": 6.743, "b": 13.808, "c": 7.671, "beta": 124.17}, "sites": [["Na", "4e", 0.028, 0.0081, 0.2451], ["Li", "4e", 0.4587, 0.1994, 0.1296], ["H", "4e", 0.3108, 0.6146, 0.0522], ["Si", "4e", 0.0429, 0.7477, 0.706], ["B", "4e", 0.233, 0.1514, 0.6864], ["B", "4e", 0.3181, 0.6502, 0.5813], ["B", "4e", 0.464, 0.0055, 0.7155], ["O", "4e", 0.029, 0.1536, 0.7101], ["O", "4e", 0.1239, 0.6581, 0.3581], ["O", "4e", 0.1868, 0.222, 0.5235], ["O", "4e", 0.248, 0.0513, 0.6206], ["O", "4e", 0.2743, 0.7159, 0.7069], ["O", "4e", 0.3184, 0.5467, 0.644], ["O", "4e", 0.4537, 0.1734, 0.8844], ["O", "4e", 0.4679, 0.591, 0.1645]], "relaxed_in": "r²SCAN", "starting_structure": "a measured one from the Crystallography Open Database"}, "values": {"sites": {"Na": {"Vzz_1e21_V_per_m2": -1.57, "asymmetry": 0.5, "isotope": "23Na", "quadrupole_coupling_size_MHz": 3.95, "highest_NQR_line_MHz": 2.06}, "Li": {"Vzz_1e21_V_per_m2": -0.063, "asymmetry": 0.77, "isotope": "7Li", "quadrupole_coupling_size_MHz": 0.061, "highest_NQR_line_MHz": 0.034}, "H": {"Vzz_1e21_V_per_m2": 3.82, "asymmetry": 0.08, "isotope": "2H", "quadrupole_coupling_size_MHz": 0.264, "highest_NQR_line_MHz": 0.203}, "Si": {"Vzz_1e21_V_per_m2": 0.3, "asymmetry": 0.53}, "B1": {"Vzz_1e21_V_per_m2": -0.49, "asymmetry": 0.32, "Vzz_axis": "at 16° to its shortest bond (to O)", "isotope": "11B", "quadrupole_coupling_size_MHz": 0.484, "highest_NQR_line_MHz": 0.246}, "B2": {"Vzz_1e21_V_per_m2": -0.46, "asymmetry": 0.33, "Vzz_axis": "at 19° to its shortest bond (to O)", "isotope": "11B", "quadrupole_coupling_size_MHz": 0.449, "highest_NQR_line_MHz": 0.228}, "B3": {"Vzz_1e21_V_per_m2": 2.52, "asymmetry": 0.14, "Vzz_axis": "at 89° to its shortest bond (to O)", "isotope": "11B", "quadrupole_coupling_size_MHz": 2.47, "highest_NQR_line_MHz": 1.24}, "O1": {"Vzz_1e21_V_per_m2": 7.92, "asymmetry": 0.6, "isotope": "17O", "quadrupole_coupling_size_MHz": 4.9, "highest_NQR_line_MHz": 1.38}, "O2": {"Vzz_1e21_V_per_m2": 8.7, "asymmetry": 0.48, "isotope": "17O", "quadrupole_coupling_size_MHz": 5.39, "highest_NQR_line_MHz": 1.55}, "O3": {"Vzz_1e21_V_per_m2": 9.54, "asymmetry": 0.37, "isotope": "17O", "quadrupole_coupling_size_MHz": 5.9, "highest_NQR_line_MHz": 1.73}, "O4": {"Vzz_1e21_V_per_m2": 8.19, "asymmetry": 0.17, "isotope": "17O", "quadrupole_coupling_size_MHz": 5.07, "highest_NQR_line_MHz": 1.51}, "O5": {"Vzz_1e21_V_per_m2": 9.07, "asymmetry": 0.34, "isotope": "17O", "quadrupole_coupling_size_MHz": 5.61, "highest_NQR_line_MHz": 1.65}, "O6": {"Vzz_1e21_V_per_m2": 7.37, "asymmetry": 0.19, "isotope": "17O", "quadrupole_coupling_size_MHz": 4.56, "highest_NQR_line_MHz": 1.36}, "O7": {"Vzz_1e21_V_per_m2": 9.38, "asymmetry": 0.73, "isotope": "17O", "quadrupole_coupling_size_MHz": 5.8, "highest_NQR_line_MHz": 1.6}, "O8": {"Vzz_1e21_V_per_m2": 11.8, "asymmetry": 0.41, "isotope": "17O", "quadrupole_coupling_size_MHz": 7.27, "highest_NQR_line_MHz": 2.12}}}, "ground_state": {"method": "r²SCAN", "program": "dft", "energy_above_hull_meV_per_atom": 0, "magnetic_order": "none"}, "notes_on_the_results": {"notes": ["By Löwdin's projections, B1's p orbital along the axis of Vzz holds 0.59 electrons, and the two across it 0.58 each on average; B2's p orbital along the axis of Vzz holds 0.59 electrons, and the two across it 0.58 each on average; B3's p orbital along the axis of Vzz holds 0.54 electrons, and the two across it 0.61 each on average. These counts move charge from anions to cations, so they compare only between sites with like neighbours, and to about 0.03 electron. In our tests an imbalance of under 0.2 electron followed the gradient poorly."]}, "run_times": {"this_property": ["r²SCAN single point with electric field gradients (60 atoms, 90 k-points): 24 s on 16 vCPUs (AMD EPYC).", "r²SCAN single point (60 atoms, 90 k-points): 43 s on 16 vCPUs (AMD EPYC).", "Together these used 18 vCPU-minutes."]}}